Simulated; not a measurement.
{"fragment": "CH3I", "formula": "CH3I", "face": "CoSi₂(111)", "about": "Part of a network of reactions for the thermal atomic layer deposition of CoSi2 on itself. The slab was cut from the crystal at rev-vdW-DF2's lattice (a = 5.349 Å), and is 10.7 Å thick, with its lowest 50% of atoms held and Si outermost. In rev-vdW-DF2 it had the lowest surface energy of 18 endings of 9 low-index faces that aren't polar, each in its smallest cell, at chemical potentials midway between those of the film's equilibria with its two neighbouring solids. In rev-vdW-DF2's tests of this slab with Cl, CO and an adatom, a finer k-mesh than the energies' moved an energy of adsorption by up to 0.02 eV (1.6%), a wider cell (where the site was the same) by 0.01 eV (1.2%), and more held layers by 0.09 eV (7.5%), where the percentages are of those energies' mean size.", "method": "Plane-wave PAW DFT. rev-vdW-DF2 made the structures and vibrations, from starts that learned potentials proposed, and r²SCAN+rVV10, optB88-vdW and RPBE are single points on those structures. optB88-vdW is close kin to rev-vdW-DF2, so their agreement shows little, and RPBE has no dispersion, so it binds large fragments too weakly. A star marks what is adsorbed. Each fragment is alone in its cell on a clean face, where a film that grows is crowded and rough. Energies are electronic, with no zero-point energy unless they say so. The slab is Co36Si72, with its lowest 54 atoms held, in a cell of 1.12 nm² by 30 Å, with a dipole correction. Its k-mesh is 2×2 shifted for structures and 3×3 shifted for energies, which are extrapolated from a Gaussian smearing of 0.2 eV. Each energy had a search for lower electronic states. rev-vdW-DF2's also tested for a magnet, and the other methods have spin only where it found one. Free molecules and solids were relaxed in rev-vdW-DF2 too, in cells and meshes of their own, and each method has one cutoff for them and the slab. Atoms count as bonded within 1.22 times the sum of their covalent radii plus 0.1 Å, and hollows of different stacking aren't told apart. Wavenumbers are with the slab held still, so by the reduced mass the stretch of a bond to one of its atoms is too low, by up to about half where that atom is much the lighter.", "search": "The learned potential PET-MAD relaxed 40 starts, which were made by docking it at random sites. It then tried 16 changes to the lowest. Another learned potential relaxed 96 more starts. DFT relaxed 5 of the proposed structures.", "known_errors": ["Against 9 binding energies of H, O and small molecules on Ru, Rh and Ir, derived from measurements, the mean absolute error was 0.33 eV (29% of the mean size) in rev-vdW-DF2, 0.49 (43%) in r²SCAN+rVV10, 0.33 (29%) in optB88-vdW and 0.29 (25%) in RPBE. In rev-vdW-DF2, all of them were too strong. RPBE's error is mostly that of NH₃ and two alkanes, which it binds too weakly or not at all. In rev-vdW-DF2, 7 differences between them of over 0.2 eV (0.61 on average) were 25% off, and 100% had the right sign. So rev-vdW-DF2 missed our pass mark (0.2 eV and 25%, with differences under 50% off and 85% right in sign). Trends between faces are barely tested. No measured case had a halogen, a precursor or a large ligand, or was on Mo or a compound.", "A random 75 early fragments were searched again, about three times as hard and from another seed. In rev-vdW-DF2 that found a state over 0.1 eV lower (3% of a mean formation energy) in 6 of them, by at most 0.8 eV. The larger ones among them had had about 50 to 65 starts on PET-MAD, where later ones have 112."], "adsorption_energy_eV": {"reaction": "CH3I(g) → CH3I*", "rev-vdW-DF2": -0.45, "r²SCAN+rVV10": -0.66, "optB88-vdW": -0.41, "RPBE": 0.22, "range": "0.88 eV, 202% of their mean size (0.25 eV without RPBE)", "signs": "differ, but only by RPBE's"}, "formation_energy_eV": {"reaction": "CH4(g) + HI(g) → CH3I* + H2(g)", "rev-vdW-DF2": 0.21, "r²SCAN+rVV10": 0.08, "optB88-vdW": 0.22, "RPBE": 0.95, "range": "0.87 eV, 238% of their mean size (0.14 eV without RPBE)", "signs": "agree"}, "desorption": {"about": "Whole, by detailed balance with an ideal gas, assuming that every collision sticks with no barrier, on 15 sites a nm². It may react sooner. The adsorbate's atoms vibrate harmonically on a rigid slab, with imaginary modes and those under 50 cm⁻¹ raised to that, which understates the entropy of what is loosely bound.", "°C": [200, 300, 400], "rev-vdW-DF2_zero_point_change_on_adsorbing_eV": 0.01, "free_energy_of_adsorption_at_10_Pa_eV": {"rev-vdW-DF2": [0.67, 0.89, 1.1], "r²SCAN+rVV10": [0.46, 0.68, 0.9], "optB88-vdW": [0.71, 0.93, 1.14]}, "log10_rate_constant_per_s": {"rev-vdW-DF2": [10.9, 11.6, 12.0], "r²SCAN+rVV10": [8.7, 9.8, 10.5], "optB88-vdW": [11.3, 11.9, 12.3], "range": [2.6, 2.1, 1.8]}, "unbound_at_this_structure_or_too_weakly_bound_for_a_rate_in": ["RPBE"]}, "in_rev-vdW-DF2": {"bonded": "I to 1 Co and 1 Si", "bonds_to_the_slab_Å": {"I5–Co(s)": [2.67], "I5–Si(s)": [3.1]}, "own_bonds_Å": {"C1–H2": 1.09, "C1–H3": 1.09, "C1–H4": 1.09, "C1–I5": 2.2}, "bader_charge_e": 0.14, "bader_charges_e": {"C1": -0.18, "H2": 0.06, "H3": 0.05, "H4": 0.07, "I5": 0.14}, "work_function_eV": {"clean": 5.15, "with_it": 4.31}, "d_band_centre_of_the_bonded_atoms_when_clean_eV": -1.26, "largest_move_of_a_slab_atom_Å": 0.21, "wavenumbers_cm-1": "35 42 47 87 89 134 436 831 839 1191 1386 1400 2968 3092 3103", "poses_and_their_eV_above_it_on_the_structures_mesh": [["I to 1 Si", -0.02], ["I to 1 Co and 1 Si", 0.0], ["no bond to the slab", 0.04]], "structure_Å": "C1 0.00 0.00 3.02; H2 -0.06 1.04 2.70; H3 -0.09 -0.12 4.11; H4 0.88 -0.51 2.62; I5 -1.76 -1.02 2.19; Co(s) -1.61 -0.95 -0.47; Si(s) -3.62 -2.10 -0.05"}, "run_times": ["a search for a fragment's poses with the learned potential PET-MAD (113 atoms): 261 s on 16 vCPUs (AMD EPYC).", "relaxations with a learned potential, and not DFT (113 atoms): 10 s on one shared H100.", "rev-vdW-DF2 relaxation of a slab, 6 runs (108 to 113 atoms): 32 to 301 s each on 16 vCPUs (AMD EPYC).", "rev-vdW-DF2 single point on a slab, with a search for lower electronic states, 4 runs (108 to 113 atoms): 27 to 494 s each on 16 vCPUs (AMD EPYC).", "r²SCAN+rVV10 single point on a slab, with a search for lower electronic states, 2 runs (108 to 113 atoms): 159 to 295 s each on 16 vCPUs (AMD EPYC).", "optB88-vdW single point on a slab, with a search for lower electronic states, 2 runs (108 to 113 atoms): 43 to 92 s each on 16 vCPUs (AMD EPYC).", "RPBE single point on a slab, with a search for lower electronic states, 2 runs (108 to 113 atoms): 38 to 74 s each on 16 vCPUs (AMD EPYC).", "rev-vdW-DF2 force constants of an adsorbate by finite differences in the DFT code (113 atoms): 590 s on 16 vCPUs (AMD EPYC)."]}